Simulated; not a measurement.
{"series": "XPS lines: the N vacancy in a stack of SiO₂ on GaN(1-100), by its depth at interface 2, GaN(1-100) under SiO₂", "what_changes": "its depth. The atom with the hole differs too, as each member says", "about": "These values are gathered from the members' own records, and the series may have further members that aren't given here. A pair of members is compared in the methods that have both. The methods disagree on it if two put it in opposite orders, each by more than any stated margin, and it's otherwise too close to tell if one is within that margin. Signs are counted likewise. A percentage is null where the mean size is within the margin. Agreement between methods doesn't show that they're right.", "quantities": [{"quantity": "the change that the defect makes in an atom's Ga 2p binding energy, in eV, with the defect in charge −1", "methods_and_checks": ["XPS binding energies by ΔSCF in VASP 6.6.1, with plane waves to 420 eV and PAW potentials, in the screened hybrid HSE06, the meta-GGA r²SCAN and the GGA PBEsol, each self-consistent. A binding energy is the total energy with one core electron taken from one atom, less the ground state's, with the atoms held. The valence electrons relax about the hole. The hole is spherical and has no spin, and the other core electrons are frozen, so there are no multiplets, spin–orbit splittings, satellites or widths. The structures were relaxed beforehand in our DFT code's HSE06. The runs have the one k-point (¼, ¼, ¼). The electron leaves the cell, and the hole's periodic images are removed by this study's own solution of Komsa and Pasquarello's model, with the layers' calculated optical permittivities. That leaves a lone hole at its nearest interface, with the thick layer on each side going on for ever, and with any layer of under 8.5 Å between them as it is. No layer has free carriers. The defect has the lowest form that a search found near its site, from starts that were built by rule or proposed by learned potentials. It's named as it was built, and its bonds show what it became. Only a few of the added and near atoms have a hole. Most near ones were picked for a bond to an added atom or for the largest change of their potential in our DFT code, so they aren't typical. Each charge has the spin that a search for lower electronic states found in our DFT code, and keeps it with the hole. Of the charges that stayed at the defect, those given are up to three that HSE06 has lowest as the Fermi level crosses the gap of GaN, with the one at its top, and the neutral one of a bare O vacancy. None under −4 was tried, and those over +4 only for some impurities and added protons. The defect's own images are removed by that model too, with static permittivities, and its cell is lined up with the clean stack at the far atoms. Each binding energy is calculated as a difference from the same line in a gas. A shift uses no measured value. The valence edge of GaN is its bulk's, at the layer's middle in the clean stack, in each functional's own bands, and a crystal's includes spin–orbit coupling. Its distance from this cell's last filled level is our DFT code's, with r²SCAN's for PBEsol. A measurement from the Fermi level is higher by that level's height over the edge. Against measurements, this study's HSE06 values (r²SCAN's at metals) were off on average by 0.32 eV (28.4%) in 55 shifts of atoms at interfaces or defects (with the right sign in 50 of the 51 of 0.3 eV or more), 0.33 eV (12.1%) in 16 shifts between layers (with the right sign in 16 of the 16 of 0.3 eV or more) and 0.42 eV (42% of a typical shift of 1 eV) in 38 lines counted from another element's or from a metal's Fermi level. Our marks are 25% with nine right signs in ten for each of the first two groups, and 0.5 eV for the third. By those, the first misses. Without GeO₂'s values, whose miss led us to change Ge's PAW file, the first group was 0.29 eV (26.6%) off, and the first misses. 49 more measured values have no calculated one. A measured peak's assignment to a bonding is itself often inferred, and some were measured on another shell, as Ga's and Ge's 3d. Of the shifts in the first two groups, Ga's 6 were 0.39 eV (55%) off, too small. As a test of the frozen core, HSE06's shifts between gas molecules were set against all-electron ΔSCF in PySCF: Ga 2p was, on average over 2 shifts, 0.08 eV (5%) too large. Each value is one atom's, in one small model, and atoms of one bonding differ by a few tenths of an eV in a glass. The core is frozen but for the hole."], "members": [{"member": "a vacancy of N (built at N4), 0.6 Å into the GaN from interface 2: Ga3, 1.8 Å from the defect's centre, with bonds to two N, one Ga and one O", "HSE06": -1.14, "r²SCAN": -1.12, "PBEsol": -1.06}, {"member": "a vacancy of N (built at N39), 3.4 Å into the GaN from interface 2: Ga49, 1.9 Å from the defect's centre, with bonds to three N and one Ga", "HSE06": -0.96, "r²SCAN": -0.94, "PBEsol": -0.89}, {"member": "a vacancy of N (built at N39), 3.4 Å into the GaN from interface 2: Ga61, 1.9 Å from the defect's centre, with bonds to three N and one Ga", "HSE06": -0.97, "r²SCAN": -0.95, "PBEsol": -0.89}, {"member": "a vacancy of N (built at N50), 4.4 Å into the GaN from interface 2: Ga34, 1.8 Å from the defect's centre, with bonds to three N and one Ga", "HSE06": -0.97, "r²SCAN": -0.95, "PBEsol": -0.89}], "agreement": {"margin": 0.1, "all methods": {"on_each_member's_sign": {"agree": 4, "disagree": 0}, "on_each_pair's_order": {"agree": 3, "disagree": 0, "too_close_to_tell": 3}}, "r²SCAN against HSE06": {"on_each_member's_sign": {"agree": 4, "disagree": 0}, "on_each_pair's_order": {"agree": 3, "disagree": 0, "too_close_to_tell": 3}, "mean_difference": 0.02, "mean_absolute_difference_as_percent_of_the_mean_size": 2.0, "mean_absolute_difference_in_changes_between_members_as_percent_of_their_mean_size": null}, "PBEsol against HSE06": {"on_each_member's_sign": {"agree": 4, "disagree": 0}, "on_each_pair's_order": {"agree": 3, "disagree": 0, "too_close_to_tell": 3}, "mean_difference": 0.0775, "mean_absolute_difference_as_percent_of_the_mean_size": 7.7, "mean_absolute_difference_in_changes_between_members_as_percent_of_their_mean_size": null}}}, {"quantity": "the change that the defect makes in an atom's Ga 2p binding energy, in eV, with the defect in charge +3", "methods_and_checks": ["XPS binding energies by ΔSCF in VASP 6.6.1, with plane waves to 420 eV and PAW potentials, in the screened hybrid HSE06, the meta-GGA r²SCAN and the GGA PBEsol, each self-consistent. A binding energy is the total energy with one core electron taken from one atom, less the ground state's, with the atoms held. The valence electrons relax about the hole. The hole is spherical and has no spin, and the other core electrons are frozen, so there are no multiplets, spin–orbit splittings, satellites or widths. The structures were relaxed beforehand in our DFT code's HSE06. The runs have the one k-point (¼, ¼, ¼). The electron leaves the cell, and the hole's periodic images are removed by this study's own solution of Komsa and Pasquarello's model, with the layers' calculated optical permittivities. That leaves a lone hole at its nearest interface, with the thick layer on each side going on for ever, and with any layer of under 8.5 Å between them as it is. No layer has free carriers. The defect has the lowest form that a search found near its site, from starts that were built by rule or proposed by learned potentials. It's named as it was built, and its bonds show what it became. Only a few of the added and near atoms have a hole. Most near ones were picked for a bond to an added atom or for the largest change of their potential in our DFT code, so they aren't typical. Each charge has the spin that a search for lower electronic states found in our DFT code, and keeps it with the hole. Of the charges that stayed at the defect, those given are up to three that HSE06 has lowest as the Fermi level crosses the gap of GaN, with the one at its top, and the neutral one of a bare O vacancy. None under −4 was tried, and those over +4 only for some impurities and added protons. The defect's own images are removed by that model too, with static permittivities, and its cell is lined up with the clean stack at the far atoms. Each binding energy is calculated as a difference from the same line in a gas. A shift uses no measured value. The valence edge of GaN is its bulk's, at the layer's middle in the clean stack, in each functional's own bands, and a crystal's includes spin–orbit coupling. Its distance from this cell's last filled level is our DFT code's, with r²SCAN's for PBEsol. A measurement from the Fermi level is higher by that level's height over the edge. Against measurements, this study's HSE06 values (r²SCAN's at metals) were off on average by 0.32 eV (28.4%) in 55 shifts of atoms at interfaces or defects (with the right sign in 50 of the 51 of 0.3 eV or more), 0.33 eV (12.1%) in 16 shifts between layers (with the right sign in 16 of the 16 of 0.3 eV or more) and 0.42 eV (42% of a typical shift of 1 eV) in 38 lines counted from another element's or from a metal's Fermi level. Our marks are 25% with nine right signs in ten for each of the first two groups, and 0.5 eV for the third. By those, the first misses. Without GeO₂'s values, whose miss led us to change Ge's PAW file, the first group was 0.29 eV (26.6%) off, and the first misses. 49 more measured values have no calculated one. A measured peak's assignment to a bonding is itself often inferred, and some were measured on another shell, as Ga's and Ge's 3d. Of the shifts in the first two groups, Ga's 6 were 0.39 eV (55%) off, too small. As a test of the frozen core, HSE06's shifts between gas molecules were set against all-electron ΔSCF in PySCF: Ga 2p was, on average over 2 shifts, 0.08 eV (5%) too large. Each value is one atom's, in one small model, and atoms of one bonding differ by a few tenths of an eV in a glass. The core is frozen but for the hole."], "members": [{"member": "a vacancy of N (built at N4), 0.6 Å into the GaN from interface 2: Ga3, 2.0 Å from the defect's centre, with bonds to two N and one O", "note": "With the defect in charge +3, a neighbouring O has moved into the vacant site; O257 lies 2.7 Å from its own site in the clean stack; O257 has moved onto the site of N4.", "HSE06": 2.77}, {"member": "a vacancy of N (built at N24), 1.8 Å into the GaN from interface 2: Ga5, 2.2 Å from the defect's centre, with bonds to two N and two O", "note": "With the defect in charge +3, a neighbouring O has moved into the vacant site; O210 lies 2.9 Å from its own site in the clean stack; O210 has moved onto the site of N24; the stack's own bond Ga10–H163 has broken.", "HSE06": 2.47, "r²SCAN": 2.37, "PBEsol": 2.21}, {"member": "a vacancy of N (built at N39), 3.4 Å into the GaN from interface 2: Ga49, 2.4 Å from the defect's centre, with bonds to three N", "HSE06": 2.1}, {"member": "a vacancy of N (built at N39), 3.4 Å into the GaN from interface 2: Ga61, 2.4 Å from the defect's centre, with bonds to three N", "HSE06": 2.1}, {"member": "a vacancy of N (built at N50), 4.4 Å into the GaN from interface 2: Ga34, 2.4 Å from the defect's centre, with bonds to three N", "HSE06": 2.21}]}, {"quantity": "the change that the defect makes in an atom's Ga 2p binding energy, in eV, with the defect in charge +1", "methods_and_checks": ["XPS binding energies by ΔSCF in VASP 6.6.1, with plane waves to 420 eV and PAW potentials, in the screened hybrid HSE06, the meta-GGA r²SCAN and the GGA PBEsol, each self-consistent. A binding energy is the total energy with one core electron taken from one atom, less the ground state's, with the atoms held. The valence electrons relax about the hole. The hole is spherical and has no spin, and the other core electrons are frozen, so there are no multiplets, spin–orbit splittings, satellites or widths. The structures were relaxed beforehand in our DFT code's HSE06. The runs have the one k-point (¼, ¼, ¼). The electron leaves the cell, and the hole's periodic images are removed by this study's own solution of Komsa and Pasquarello's model, with the layers' calculated optical permittivities. That leaves a lone hole at its nearest interface, with the thick layer on each side going on for ever, and with any layer of under 8.5 Å between them as it is. No layer has free carriers. The defect has the lowest form that a search found near its site, from starts that were built by rule or proposed by learned potentials. It's named as it was built, and its bonds show what it became. Only a few of the added and near atoms have a hole. Most near ones were picked for a bond to an added atom or for the largest change of their potential in our DFT code, so they aren't typical. Each charge has the spin that a search for lower electronic states found in our DFT code, and keeps it with the hole. Of the charges that stayed at the defect, those given are up to three that HSE06 has lowest as the Fermi level crosses the gap of GaN, with the one at its top, and the neutral one of a bare O vacancy. None under −4 was tried, and those over +4 only for some impurities and added protons. The defect's own images are removed by that model too, with static permittivities, and its cell is lined up with the clean stack at the far atoms. Each binding energy is calculated as a difference from the same line in a gas. A shift uses no measured value. The valence edge of GaN is its bulk's, at the layer's middle in the clean stack, in each functional's own bands, and a crystal's includes spin–orbit coupling. Its distance from this cell's last filled level is our DFT code's, with r²SCAN's for PBEsol. A measurement from the Fermi level is higher by that level's height over the edge. Against measurements, this study's HSE06 values (r²SCAN's at metals) were off on average by 0.32 eV (28.4%) in 55 shifts of atoms at interfaces or defects (with the right sign in 50 of the 51 of 0.3 eV or more), 0.33 eV (12.1%) in 16 shifts between layers (with the right sign in 16 of the 16 of 0.3 eV or more) and 0.42 eV (42% of a typical shift of 1 eV) in 38 lines counted from another element's or from a metal's Fermi level. Our marks are 25% with nine right signs in ten for each of the first two groups, and 0.5 eV for the third. By those, the first misses. Without GeO₂'s values, whose miss led us to change Ge's PAW file, the first group was 0.29 eV (26.6%) off, and the first misses. 49 more measured values have no calculated one. A measured peak's assignment to a bonding is itself often inferred, and some were measured on another shell, as Ga's and Ge's 3d. Of the shifts in the first two groups, Ga's 6 were 0.39 eV (55%) off, too small. As a test of the frozen core, HSE06's shifts between gas molecules were set against all-electron ΔSCF in PySCF: Ga 2p was, on average over 2 shifts, 0.08 eV (5%) too large. Each value is one atom's, in one small model, and atoms of one bonding differ by a few tenths of an eV in a glass. The core is frozen but for the hole."], "members": [{"member": "a vacancy of N (built at N4), 0.6 Å into the GaN from interface 2: Ga3, 2.1 Å from the defect's centre, with bonds to two N and two O", "note": "With the defect in charge +1, a neighbouring O has moved into the vacant site; O223 has moved onto the site of N4.", "HSE06": 1.04, "r²SCAN": 1.01, "PBEsol": 0.95}, {"member": "a vacancy of N (built at N24), 1.8 Å into the GaN from interface 2: Ga5, 2.1 Å from the defect's centre, with bonds to two N and two O", "note": "With the defect in charge +1, a neighbouring O has moved into the vacant site; O210 lies 3.0 Å from its own site in the clean stack; O210 has moved onto the site of N24.", "HSE06": 1.11, "r²SCAN": 1.07, "PBEsol": 1.0}, {"member": "a vacancy of N (built at N24), 1.8 Å into the GaN from interface 2: Ga6, 2.1 Å from the defect's centre, with bonds to two N, one O and one Si", "note": "With the defect in charge +1, a neighbouring O has moved into the vacant site; O210 lies 3.0 Å from its own site in the clean stack; O210 has moved onto the site of N24.", "HSE06": 0.96, "r²SCAN": 0.9, "PBEsol": 0.85}, {"member": "a vacancy of N (built at N39), 3.4 Å into the GaN from interface 2: Ga49, 1.9 Å from the defect's centre, with bonds to three N", "HSE06": 0.51, "r²SCAN": 0.45, "PBEsol": 0.45}, {"member": "a vacancy of N (built at N39), 3.4 Å into the GaN from interface 2: Ga61, 1.9 Å from the defect's centre, with bonds to three N", "HSE06": 0.5, "r²SCAN": 0.44, "PBEsol": 0.43}, {"member": "a vacancy of N (built at N50), 4.4 Å into the GaN from interface 2: Ga34, 1.9 Å from the defect's centre, with bonds to three N", "HSE06": 0.66, "r²SCAN": 0.59, "PBEsol": 0.56}], "agreement": {"margin": 0.1, "all methods": {"on_each_member's_sign": {"agree": 6, "disagree": 0}, "on_each_pair's_order": {"agree": 12, "disagree": 0, "too_close_to_tell": 3}}, "r²SCAN against HSE06": {"on_each_member's_sign": {"agree": 6, "disagree": 0}, "on_each_pair's_order": {"agree": 12, "disagree": 0, "too_close_to_tell": 3}, "mean_difference": -0.0533, "mean_absolute_difference_as_percent_of_the_mean_size": 6.7, "mean_absolute_difference_in_changes_between_members_as_percent_of_their_mean_size": 5.3}, "PBEsol against HSE06": {"on_each_member's_sign": {"agree": 6, "disagree": 0}, "on_each_pair's_order": {"agree": 12, "disagree": 0, "too_close_to_tell": 3}, "mean_difference": -0.09, "mean_absolute_difference_as_percent_of_the_mean_size": 11.3, "mean_absolute_difference_in_changes_between_members_as_percent_of_their_mean_size": 7.7}}}, {"quantity": "the change that the defect makes in an atom's O 1s binding energy, in eV, with the defect in charge +3", "methods_and_checks": ["XPS binding energies by ΔSCF in VASP 6.6.1, with plane waves to 420 eV and PAW potentials, in the screened hybrid HSE06, the meta-GGA r²SCAN and the GGA PBEsol, each self-consistent. A binding energy is the total energy with one core electron taken from one atom, less the ground state's, with the atoms held. The valence electrons relax about the hole. The hole is spherical and has no spin, and the other core electrons are frozen, so there are no multiplets, spin–orbit splittings, satellites or widths. The structures were relaxed beforehand in our DFT code's HSE06. The runs have the one k-point (¼, ¼, ¼). The electron leaves the cell, and the hole's periodic images are removed by this study's own solution of Komsa and Pasquarello's model, with the layers' calculated optical permittivities. That leaves a lone hole at its nearest interface, with the thick layer on each side going on for ever, and with any layer of under 8.5 Å between them as it is. No layer has free carriers. The defect has the lowest form that a search found near its site, from starts that were built by rule or proposed by learned potentials. It's named as it was built, and its bonds show what it became. Only a few of the added and near atoms have a hole. Most near ones were picked for a bond to an added atom or for the largest change of their potential in our DFT code, so they aren't typical. Each charge has the spin that a search for lower electronic states found in our DFT code, and keeps it with the hole. Of the charges that stayed at the defect, those given are up to three that HSE06 has lowest as the Fermi level crosses the gap of GaN, with the one at its top, and the neutral one of a bare O vacancy. None under −4 was tried, and those over +4 only for some impurities and added protons. The defect's own images are removed by that model too, with static permittivities, and its cell is lined up with the clean stack at the far atoms. Each binding energy is calculated as a difference from the same line in a gas, and put on an absolute scale by the measured O 1s at 539.9 eV in H₂O (as given in Huang, J. Chem. Theory Comput., 20, 7990, 2024). A shift uses no measured value. The valence edge of GaN is its bulk's, at the layer's middle in the clean stack, in each functional's own bands, and a crystal's includes spin–orbit coupling. Its distance from this cell's last filled level is our DFT code's, with r²SCAN's for PBEsol. A measurement from the Fermi level is higher by that level's height over the edge. Against measurements, this study's HSE06 values (r²SCAN's at metals) were off on average by 0.32 eV (28.4%) in 55 shifts of atoms at interfaces or defects (with the right sign in 50 of the 51 of 0.3 eV or more), 0.33 eV (12.1%) in 16 shifts between layers (with the right sign in 16 of the 16 of 0.3 eV or more) and 0.42 eV (42% of a typical shift of 1 eV) in 38 lines counted from another element's or from a metal's Fermi level. Our marks are 25% with nine right signs in ten for each of the first two groups, and 0.5 eV for the third. By those, the first misses. Without GeO₂'s values, whose miss led us to change Ge's PAW file, the first group was 0.29 eV (26.6%) off, and the first misses. 49 more measured values have no calculated one. A measured peak's assignment to a bonding is itself often inferred, and some were measured on another shell, as Ga's and Ge's 3d. Of the shifts in the first two groups, O's 12 were 0.50 eV (32.1%) off. As a test of the frozen core, HSE06's shifts between gas molecules were set against all-electron ΔSCF in PySCF: O 1s was, on average over 15 shifts, 0.02 eV (1%) off. Each value is one atom's, in one small model, and atoms of one bonding differ by a few tenths of an eV in a glass. The core is frozen but for the hole."], "members": [{"member": "a vacancy of N (built at N4), 0.6 Å into the GaN from interface 2: O257, 0.5 Å from the defect's centre, with bonds to one Ga and one Si", "note": "With the defect in charge +3, a neighbouring O has moved into the vacant site; O257 lies 2.7 Å from its own site in the clean stack; O257 has moved onto the site of N4.", "HSE06": 3.34, "r²SCAN": 3.17, "PBEsol": 2.97}, {"member": "a vacancy of N (built at N24), 1.8 Å into the GaN from interface 2: O210, 0.1 Å from the defect's centre, with bonds to four Ga", "note": "With the defect in charge +3, a neighbouring O has moved into the vacant site; O210 lies 2.9 Å from its own site in the clean stack; O210 has moved onto the site of N24; the stack's own bond Ga10–H163 has broken.", "HSE06": 3.64, "r²SCAN": 3.47, "PBEsol": 3.26}, {"member": "a vacancy of N (built at N39), 3.4 Å into the GaN from interface 2: O248, 4.8 Å from the defect's centre, with bonds to two Ga and one Si", "note": "Going by the potential at this atom in our DFT code's HSE06, a cell of twice the area would add -0.11 eV to its line.", "HSE06": 1.96, "r²SCAN": 1.88, "PBEsol": 1.81}], "agreement": {"margin": 0.1, "all methods": {"on_each_member's_sign": {"agree": 3, "disagree": 0}, "on_each_pair's_order": {"agree": 3, "disagree": 0}}, "r²SCAN against HSE06": {"on_each_member's_sign": {"agree": 3, "disagree": 0}, "on_each_pair's_order": {"agree": 3, "disagree": 0}, "mean_difference": -0.14, "mean_absolute_difference_as_percent_of_the_mean_size": 4.7, "mean_absolute_difference_in_changes_between_members_as_percent_of_their_mean_size": 5.4}, "PBEsol against HSE06": {"on_each_member's_sign": {"agree": 3, "disagree": 0}, "on_each_pair's_order": {"agree": 3, "disagree": 0}, "mean_difference": -0.3, "mean_absolute_difference_as_percent_of_the_mean_size": 10.1, "mean_absolute_difference_in_changes_between_members_as_percent_of_their_mean_size": 13.7}}}, {"quantity": "the change that the defect makes in an atom's O 1s binding energy, in eV, with the defect in charge +1", "methods_and_checks": ["XPS binding energies by ΔSCF in VASP 6.6.1, with plane waves to 420 eV and PAW potentials, in the screened hybrid HSE06, the meta-GGA r²SCAN and the GGA PBEsol, each self-consistent. A binding energy is the total energy with one core electron taken from one atom, less the ground state's, with the atoms held. The valence electrons relax about the hole. The hole is spherical and has no spin, and the other core electrons are frozen, so there are no multiplets, spin–orbit splittings, satellites or widths. The structures were relaxed beforehand in our DFT code's HSE06. The runs have the one k-point (¼, ¼, ¼). The electron leaves the cell, and the hole's periodic images are removed by this study's own solution of Komsa and Pasquarello's model, with the layers' calculated optical permittivities. That leaves a lone hole at its nearest interface, with the thick layer on each side going on for ever, and with any layer of under 8.5 Å between them as it is. No layer has free carriers. The defect has the lowest form that a search found near its site, from starts that were built by rule or proposed by learned potentials. It's named as it was built, and its bonds show what it became. Only a few of the added and near atoms have a hole. Most near ones were picked for a bond to an added atom or for the largest change of their potential in our DFT code, so they aren't typical. Each charge has the spin that a search for lower electronic states found in our DFT code, and keeps it with the hole. Of the charges that stayed at the defect, those given are up to three that HSE06 has lowest as the Fermi level crosses the gap of GaN, with the one at its top, and the neutral one of a bare O vacancy. None under −4 was tried, and those over +4 only for some impurities and added protons. The defect's own images are removed by that model too, with static permittivities, and its cell is lined up with the clean stack at the far atoms. Each binding energy is calculated as a difference from the same line in a gas, and put on an absolute scale by the measured O 1s at 539.9 eV in H₂O (as given in Huang, J. Chem. Theory Comput., 20, 7990, 2024). A shift uses no measured value. The valence edge of GaN is its bulk's, at the layer's middle in the clean stack, in each functional's own bands, and a crystal's includes spin–orbit coupling. Its distance from this cell's last filled level is our DFT code's, with r²SCAN's for PBEsol. A measurement from the Fermi level is higher by that level's height over the edge. Against measurements, this study's HSE06 values (r²SCAN's at metals) were off on average by 0.32 eV (28.4%) in 55 shifts of atoms at interfaces or defects (with the right sign in 50 of the 51 of 0.3 eV or more), 0.33 eV (12.1%) in 16 shifts between layers (with the right sign in 16 of the 16 of 0.3 eV or more) and 0.42 eV (42% of a typical shift of 1 eV) in 38 lines counted from another element's or from a metal's Fermi level. Our marks are 25% with nine right signs in ten for each of the first two groups, and 0.5 eV for the third. By those, the first misses. Without GeO₂'s values, whose miss led us to change Ge's PAW file, the first group was 0.29 eV (26.6%) off, and the first misses. 49 more measured values have no calculated one. A measured peak's assignment to a bonding is itself often inferred, and some were measured on another shell, as Ga's and Ge's 3d. Of the shifts in the first two groups, O's 12 were 0.50 eV (32.1%) off. As a test of the frozen core, HSE06's shifts between gas molecules were set against all-electron ΔSCF in PySCF: O 1s was, on average over 15 shifts, 0.02 eV (1%) off. Each value is one atom's, in one small model, and atoms of one bonding differ by a few tenths of an eV in a glass. The core is frozen but for the hole."], "members": [{"member": "a vacancy of N (built at N4), 0.6 Å into the GaN from interface 2: O257, 2.9 Å from the defect's centre, with bonds to one Ga and one Si", "note": "With the defect in charge +1, a neighbouring O has moved into the vacant site; O223 has moved onto the site of N4.", "HSE06": 0.74, "r²SCAN": 0.72, "PBEsol": 0.69}, {"member": "a vacancy of N (built at N24), 1.8 Å into the GaN from interface 2: O210, 0.0 Å from the defect's centre, with bonds to four Ga", "note": "With the defect in charge +1, a neighbouring O has moved into the vacant site; O210 lies 3.0 Å from its own site in the clean stack; O210 has moved onto the site of N24.", "HSE06": 2.1, "r²SCAN": 2.04, "PBEsol": 1.95}, {"member": "a vacancy of N (built at N39), 3.4 Å into the GaN from interface 2: O248, 5.0 Å from the defect's centre, with bonds to one Ga and one Si", "HSE06": 0.58, "r²SCAN": 0.56, "PBEsol": 0.53}], "agreement": {"margin": 0.1, "all methods": {"on_each_member's_sign": {"agree": 3, "disagree": 0}, "on_each_pair's_order": {"agree": 3, "disagree": 0}}, "r²SCAN against HSE06": {"on_each_member's_sign": {"agree": 3, "disagree": 0}, "on_each_pair's_order": {"agree": 3, "disagree": 0}, "mean_difference": -0.0333, "mean_absolute_difference_as_percent_of_the_mean_size": 2.9, "mean_absolute_difference_in_changes_between_members_as_percent_of_their_mean_size": 2.6}, "PBEsol against HSE06": {"on_each_member's_sign": {"agree": 3, "disagree": 0}, "on_each_pair's_order": {"agree": 3, "disagree": 0}, "mean_difference": -0.0833, "mean_absolute_difference_as_percent_of_the_mean_size": 7.3, "mean_absolute_difference_in_changes_between_members_as_percent_of_their_mean_size": 6.6}}}, {"quantity": "the change that the defect makes in an atom's O 1s binding energy, in eV, with the defect in charge −1", "methods_and_checks": ["XPS binding energies by ΔSCF in VASP 6.6.1, with plane waves to 420 eV and PAW potentials, in the screened hybrid HSE06, the meta-GGA r²SCAN and the GGA PBEsol, each self-consistent. A binding energy is the total energy with one core electron taken from one atom, less the ground state's, with the atoms held. The valence electrons relax about the hole. The hole is spherical and has no spin, and the other core electrons are frozen, so there are no multiplets, spin–orbit splittings, satellites or widths. The structures were relaxed beforehand in our DFT code's HSE06. The runs have the one k-point (¼, ¼, ¼). The electron leaves the cell, and the hole's periodic images are removed by this study's own solution of Komsa and Pasquarello's model, with the layers' calculated optical permittivities. That leaves a lone hole at its nearest interface, with the thick layer on each side going on for ever, and with any layer of under 8.5 Å between them as it is. No layer has free carriers. The defect has the lowest form that a search found near its site, from starts that were built by rule or proposed by learned potentials. It's named as it was built, and its bonds show what it became. Only a few of the added and near atoms have a hole. Most near ones were picked for a bond to an added atom or for the largest change of their potential in our DFT code, so they aren't typical. Each charge has the spin that a search for lower electronic states found in our DFT code, and keeps it with the hole. Of the charges that stayed at the defect, those given are up to three that HSE06 has lowest as the Fermi level crosses the gap of GaN, with the one at its top, and the neutral one of a bare O vacancy. None under −4 was tried, and those over +4 only for some impurities and added protons. The defect's own images are removed by that model too, with static permittivities, and its cell is lined up with the clean stack at the far atoms. Each binding energy is calculated as a difference from the same line in a gas, and put on an absolute scale by the measured O 1s at 539.9 eV in H₂O (as given in Huang, J. Chem. Theory Comput., 20, 7990, 2024). A shift uses no measured value. The valence edge of GaN is its bulk's, at the layer's middle in the clean stack, in each functional's own bands, and a crystal's includes spin–orbit coupling. Its distance from this cell's last filled level is our DFT code's, with r²SCAN's for PBEsol. A measurement from the Fermi level is higher by that level's height over the edge. Against measurements, this study's HSE06 values (r²SCAN's at metals) were off on average by 0.32 eV (28.4%) in 55 shifts of atoms at interfaces or defects (with the right sign in 50 of the 51 of 0.3 eV or more), 0.33 eV (12.1%) in 16 shifts between layers (with the right sign in 16 of the 16 of 0.3 eV or more) and 0.42 eV (42% of a typical shift of 1 eV) in 38 lines counted from another element's or from a metal's Fermi level. Our marks are 25% with nine right signs in ten for each of the first two groups, and 0.5 eV for the third. By those, the first misses. Without GeO₂'s values, whose miss led us to change Ge's PAW file, the first group was 0.29 eV (26.6%) off, and the first misses. 49 more measured values have no calculated one. A measured peak's assignment to a bonding is itself often inferred, and some were measured on another shell, as Ga's and Ge's 3d. Of the shifts in the first two groups, O's 12 were 0.50 eV (32.1%) off. As a test of the frozen core, HSE06's shifts between gas molecules were set against all-electron ΔSCF in PySCF: O 1s was, on average over 15 shifts, 0.02 eV (1%) off. Each value is one atom's, in one small model, and atoms of one bonding differ by a few tenths of an eV in a glass. The core is frozen but for the hole."], "members": [{"member": "a vacancy of N (built at N4), 0.6 Å into the GaN from interface 2: O257, 2.9 Å from the defect's centre, with bonds to one Ga and one Si", "HSE06": -0.72, "r²SCAN": -0.7, "PBEsol": -0.67}, {"member": "a vacancy of N (built at N39), 3.4 Å into the GaN from interface 2: O248, 5.1 Å from the defect's centre, with bonds to one Ga and one Si", "HSE06": -0.48, "r²SCAN": -0.47, "PBEsol": -0.45}], "agreement": {"margin": 0.1, "all methods": {"on_each_member's_sign": {"agree": 2, "disagree": 0}, "on_each_pair's_order": {"agree": 1, "disagree": 0}}, "r²SCAN against HSE06": {"on_each_member's_sign": {"agree": 2, "disagree": 0}, "on_each_pair's_order": {"agree": 1, "disagree": 0}, "mean_difference": 0.015, "mean_absolute_difference_as_percent_of_the_mean_size": 2.5, "mean_absolute_difference_in_changes_between_members_as_percent_of_their_mean_size": 4.2}, "PBEsol against HSE06": {"on_each_member's_sign": {"agree": 2, "disagree": 0}, "on_each_pair's_order": {"agree": 1, "disagree": 0}, "mean_difference": 0.04, "mean_absolute_difference_as_percent_of_the_mean_size": 6.7, "mean_absolute_difference_in_changes_between_members_as_percent_of_their_mean_size": 8.3}}}]}